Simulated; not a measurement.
{"formula": "Ca4Cu3Zn2P5", "space_group": "P6_3/mmc", "property": "Seebeck coefficient against doping and temperature", "of": {"carriers": "electrons"}, "method": {"name": "Boltzmann equation at a constant relaxation time, on HSE06's bands with spin–orbit coupling, as our own script fitted them to its levels and r²SCAN's", "program": "The DFT code and BoltzTraP2 26.3.1", "known_error": "In our tests on five undoped semimetals at 300 K, it had the wrong sign in two, and missed the measured coefficients by 8 to 79 μV/K, while it gave another, Fe₂VAl, a false gap of about 1 eV. In later tests with the DFT code on ScAs and WSi₂, whose bands overlap by over 1 eV, it had the right signs, and missed their small coefficients by up to 7 μV/K. In our tests on 16 doped crystals with gaps under 1 eV in r²SCAN, it missed 66 measured coefficients by 20 μV/K in the median, and nine in ten by under 70. Our checks add no k-points between the lines that a note describes, so a value can occasionally be off by several times what they show, above all where many bands cross near an edge, as in a supercell."}, "notes": ["The undoped values hang on the gap, and the coefficient above all on the assumption that electrons and holes have the same relaxation time. At 300 K they hold only for a perfect crystal, since a real one's defects can outnumber so few carriers.", "Each mass is that of one parabolic band with as many electrons and the same conductivity or Seebeck coefficient. Those are of the electrons alone, and count the undoped crystal's own among them.", "The values without an axis are for grains of all orientations side by side.", "While one sign of carrier conducts, the coefficient depends on how the relaxation time changes with energy, and not on its length. The second set of values has scattering in proportion to the density of states, which in doped crystals missed measurements by more, nearly always falling short, and sometimes had the wrong sign.", "Doping only moves the Fermi level in the static crystal's bands, which is crude at 10²¹ per cm³. Phonon drag and polarons are left out, and whether the crystal can be so doped or so heated isn't calculated."], "caution": "Some of these results are doubtful; see the notes after them.", "structure": {"cell": {"a": 4.013, "c": 37.248}, "sites": [["Ca", "4e", 0, 0, 0.0914], ["Ca", "4e", 0, 0, 0.1971], ["Cu", "2c", "1/3", "2/3", 0.25], ["Cu", "4f", "1/3", "2/3", 0.6438], ["Zn", "4f", "1/3", "2/3", 0.0244], ["P", "2d", "1/3", "2/3", 0.75], ["P", "4f", "1/3", "2/3", 0.1442], ["P", "4f", "1/3", "2/3", 0.5432]], "relaxed_in": "r²SCAN", "starting_structure": "a measured one from the Crystallography Open Database"}, "values": {"net_doping_per_cm3": [1e+18, 1e+19, 1e+20, 1e+21], "seebeck_coefficient_microvolt_per_K": {"300 K": [-578, -380, -190, -67], "600 K": [-438, -475, -284, -122], "900 K": [123, -294, -339, -164]}, "seebeck_coefficient_with_scattering_by_density_of_states_microvolt_per_K": {"300 K": [-543, -345, -154, -28], "600 K": [181, -400, -228, -65], "900 K": [371, 236, -248, -103]}, "seebeck_coefficient_by_axis_microvolt_per_K": {"a": {"300 K": [-575, -377, -187, -67], "600 K": [-403, -470, -280, -123], "900 K": [160, -261, -339, -168]}, "c": {"300 K": [-596, -398, -213, null], "600 K": [null, null, null, null], "900 K": [null, null, null, null]}}, "conductivity_over_relaxation_time_1e18_per_ohm_m_s": {"300 K": [0.032, 0.32, 3.2, 30], "600 K": [0.039, 0.31, 3.0, 29], "900 K": [0.37, 0.41, 2.9, 27]}, "conductivity_over_relaxation_time_by_axis_1e18_per_ohm_m_s": {"a": {"300 K": [0.042, 0.42, 4.1, 36], "600 K": [0.051, 0.39, 3.8, 36], "900 K": [0.52, 0.53, 3.6, 34]}, "c": {"300 K": [0.012, 0.12, 1.2, null], "600 K": [null, null, null, null], "900 K": [null, null, null, null]}}, "undoped_seebeck_coefficient_microvolt_per_K": {"300 K": 508, "600 K": 263, "900 K": 174}, "undoped_seebeck_coefficient_with_scattering_by_density_of_states_microvolt_per_K": {"300 K": 958, "600 K": 528, "900 K": 370}, "undoped_seebeck_coefficient_by_axis_microvolt_per_K": {"a": {"300 K": 561, "600 K": 304, "900 K": 206}, "c": {"300 K": null, "600 K": null, "900 K": null}}, "undoped_conductivity_over_relaxation_time_1e18_per_ohm_m_s": {"300 K": 4.3e-05, "600 K": 0.034, "900 K": 0.39}, "undoped_conductivity_over_relaxation_time_by_axis_1e18_per_ohm_m_s": {"a": {"300 K": 6.1e-05, "600 K": 0.049, "900 K": 0.56}, "c": {"300 K": null, "600 K": null, "900 K": null}}, "undoped_carriers_of_each_sign_per_cm3": {"300 K": 340000000000000.0, "600 K": 2.7e+17, "900 K": 3.3e+18}, "fermi_level_above_the_conduction_band_bottom_eV": {"300 K": [-0.11, -0.05, 0.02, 0.17], "600 K": [-0.28, -0.16, -0.03, 0.15], "900 K": [-0.37, -0.28, -0.11, 0.12]}, "conductivity_mass_in_electron_masses": {"300 K": [0.87, 0.87, 0.89, 0.94], "600 K": [0.92, 0.92, 0.93, 0.98], "900 K": [0.98, 0.98, 0.98, 1.0]}, "seebeck_mass_in_electron_masses": {"300 K": [1.9, 1.9, 1.9, 2.3], "600 K": [2.1, 2.1, 2.1, 2.3], "900 K": [2.2, 2.2, 2.2, 2.3]}, "highest_power_factor_over_relaxation_time_1e10_W_per_m_K2_s": {"300 K": 14, "600 K": 43, "900 K": 73}, "doping_at_that_power_factor_per_cm3": {"300 K": 1e+21, "600 K": 1e+21, "900 K": 1e+21}, "seebeck_coefficient_at_that_power_factor_microvolt_per_K": {"300 K": -67, "600 K": -122, "900 K": -164}, "with_a_coefficient_of_at_least_100_microvolt_per_K": {"highest_power_factor_over_relaxation_time_1e10_W_per_m_K2_s": {"300 K": 13}, "doping_at_that_power_factor_per_cm3": {"300 K": 4e+20}, "seebeck_coefficient_at_that_power_factor_microvolt_per_K": {"300 K": -102}}, "gap_of_these_bands_eV": 0.59}, "ground_state": {"method": "r²SCAN", "program": "dft", "energy_above_hull_meV_per_atom": 0, "magnetic_order": "none"}, "notes_on_the_results": {"notes": ["The bands are r²SCAN's, corrected by a fit to HSE06's own levels at 34 k-points. Near the edges the fit misses a point that is left out of it by about 4 meV, on average.", "The bands have a gap of 0.59 eV, against a gap of 0.09 eV in r²SCAN with spin–orbit coupling. HSE06 was made self-consistent on a thin k-mesh, which can widen a narrow gap by about 0.05 eV.", "The sums count the calculated bands' states within 1.2 eV of the band edges, with BoltzTraP2's limit on the Fermi function's argument (fd._FD_XMAX) set to 60. For the second set, our script finds the mean squared velocity at each energy in bins of 0.005 meV, on up to eight randomly shifted k-meshes.", "BoltzTraP2 interpolated the bands from 300 k-points that symmetry leaves distinct, and misses further points near the edges by about 3 meV. The crystal's lattice planes lie up to 37.2 Å apart, so each k-point near a band edge was put on a line of 16 across the zone, at right angles to those planes. As a check, the sums were repeated with lines of half as many, and with a Fourier series that is smoother from one line to the next, each time with other random shifts. That changes the given tables of Seebeck coefficients and conductivities by 5% or less, with a coefficient's size taken as at least 86 μV/K and at most 500. Any that it changes by over 5%, or doesn't give, is null, as is an axis's coefficient wherever its conductivity is. So is any mass or power factor that rests on one, or itself changes by over 10%, or whose best doping isn't settled.", "The undoped crystal's own electrons and holes change the coefficient by 10 μV/K or more up to 10¹⁸ per cm³ at 600 K and up to 10¹⁹ at 900 K, and the second set's often at heavier doping and lower temperature too. Those values, of which some even have their sign reversed, hang on the gap, and on giving electrons and holes the same relaxation time.", "The highest power factor is sought among the dopings of 10¹⁷ to 10²¹ per cm³ that give the coefficient the carriers' own sign, and leave the Fermi level within 0.5 eV of the gap. At 300, 600 and 900 K it is still rising at one of those limits. At 300 K its coefficient is under 100 μV/K in size, so the carriers' own conduction of heat would leave a poor thermoelectric.", "The remaining notes are on the crystal's structure and ground state.", "In r²SCAN, a gap as narrow as this crystal's is often half the real one, or less."]}, "run_times": {"this_property": ["r²SCAN+SOC single point with band energies, 7 runs (28 atoms, 49 k-points): from 13 s (bands at 4 k-points) to 2.3 min (bands at 53 k-points) on 16 vCPUs, summing to 5.5 min.", "Gaussian-process model of a hybrid's correction to the bands, 3 runs: 1 s each on 4 vCPUs (Intel Xeon), summing to 3 s.", "HSE06+SOC single point with band energies, 5 runs (28 atoms, 16 k-points, bands at 6 k-points, light settings): 4.0 to 14 min each on 16 vCPUs (Intel Xeon), summing to 42 min.", "r²SCAN+SOC single point with band energies, 5 runs (28 atoms, 49 k-points, bands at 46 k-points): 87 s to 3.7 min each on 16 vCPUs (Intel Xeon), summing to 14 min.", "BoltzTraP2, band interpolation and Boltzmann transport, 3 runs (28 atoms, 20 bands): from 17 s (168 irreducible k-points) to 94 s (300 irreducible k-points) on 4 vCPUs (Intel Xeon), summing to 3.2 min.", "Together these used 17 vCPU-hours."]}}